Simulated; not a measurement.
{"material": "amorphous Be₀.₅Lu₀.₅O₀.₇₆N₀.₃₃ on Si", "family": "amorphous insulators on silicon, germanium and other cubic channels", "design": {"channel": "Si", "host": "Be", "guest": "Lu", "share": 0.5, "nitrogen": 0.3}, "what": "one periodic stack of amorphous Be₀.₅Lu₀.₅O₀.₇₆N₀.₃₃ and Si(001), with two interfaces", "formula": "Be33Lu33N25O61Si88", "method": "A stack is periodic, with two abrupt interfaces on Si(001), and has no native oxide, interlayer, hydrogen or fixed charge. The insulator has just enough extra anions to take the electrons of the faces' cut bonds. The insulator was melted and quenched between the faces by the learned potential PET-MAD, with every mass set to 25 u, under restraints that keep the channel whole, its back bonds free of anions, the anions apart and the film unpolarised. Then r²SCAN relaxed it for up to about eight steps at one k-point, with the channel's inner planes held, and lined up the two sides by the potentials at their atoms. The insulator's edges are medians over 6 cells of the glass alone, which PET-MAD quenched and r²SCAN relaxed. They are from PBE0 with 1/ε∞ of exact exchange, in one snapshot of PET-MAD's zero-point and 300 K vibrations. The channel's edges are HSE06's at r²SCAN's lattice, with the valence edge raised as spin–orbit coupling raises r²SCAN's. The code is our DFT code, but for the channel's lattice and spin–orbit shift and the glass's ε∞, which are VASP's.", "check_against_measurements": {"summary": "This method failed its check, against internal photoemission from one group on 12 channels and photoemission from seven groups on silicon. Between channels, a change in the insulator's conduction edge over the channel's valence edge was 0.68 eV off (root mean square), where 0.5 was allowed and predicting no change gives 0.70. A change of insulator was 0.69 eV off for electrons, against 0.64, and 0.87 for holes, against 0.92. Without silica, both were about twice as far off as predicting no change. Against internal photoemission, the conduction edges of insulators other than silica lay 0.5 eV too low on silicon, on average, and 0.5 eV too high on germanium. Barriers for holes were 0.7 eV too high on average, and Al₂O₃'s and HfO₂'s on silicon 0.9 to 2.3 eV too high. Nine of the alloy channels weren't compared, SiGe among them. The channel's gap, which the barrier for electrons subtracts, is unchecked, as are the density, the permittivity and the bonds.", "properties": {}}, "caveats": ["The potential feels no long-range field, and it sets where the ions near the interface end up, and so the interface's dipole. Melting eight pairs again in r²SCAN moved their mean barriers by up to 0.7 eV, and the standard errors leave that out.", "A stack has a gap if r²SCAN gives it over 0.3 eV at its one k-point. The others are averaged in, and the mean is unsound if they are the majority.", "By our own rule, a cell is partly crystallised if its cations' strongest Bragg peak is over half a perfect crystal's. Glassy ones have 0.15 to 0.4 of it, and some lie between.", "The hybrid's gaps of these glasses can miss those of real films by about 2 eV either way. Silica's is 9.9 eV against a measured 8.9 (Afanas'ev and Stesmans, 2000)."], "against_photoemission": "This very pair wasn't compared. In the check's LaLuO₃ on Si, the insulator's conduction edge over the channel's valence edge is 0.12 eV below one group's measured value, and the barrier for holes is 0.21 eV above what follows from that group's gap of the insulator. In the check's Lu₂O₃ on Si, the insulator's conduction edge over the channel's valence edge is 0.32 eV below one group's measured value, and the barrier for holes is 0.57 eV above what follows from that group's gap of the insulator. Nitrogen moves the valence edge, and this design may miss by another amount.", "this_stack": {"electron_barrier_ev": 1.899, "hole_barrier_ev": 1.477, "r2scan_gap_at_one_k_point_ev": 0.038}, "mean_of_all_stacks": {"electron_barrier_ev": 1.691, "hole_barrier_ev": 1.682, "percent_with_a_gap": 50.0}, "partly_crystallised": false, "strongest_bragg_peak_of_the_cations": 0.129, "mean_atom_of_the_channel_faces": {"bonds_to_insulator_anions": 1.875, "bonds_to_insulator_cations": 0.0, "bonds_along_the_face": 0.125, "share_with_under_four_bonds": 0.0}, "largest_force_left_ev_angstrom": 0.12, "quench_ps": 14.4, "structure_from_learned_potential": {"lattice_angstrom": [[10.88, 0.0, 0.0], [0.0, 10.88, 0.0], [0.0, 0.0, 30.909]], "sites_fractional": [["Si", 0.9941, 0.9795, 0.446], ["Si", 0.2885, 0.2767, 0.4489], ["Si", 0.9594, 0.4743, 0.4378], ["Si", 0.2626, 0.7529, 0.4308], ["Si", 0.4688, 0.9647, 0.4375], ["Si", 0.7601, 0.2735, 0.4469], ["Si", 0.4692, 0.4991, 0.4409], ["Si", 0.773, 0.7743, 0.4413], ["Si", 0.1259, 0.3695, 0.4031], ["Si", 0.3753, 0.1294, 0.3991], ["Si", 0.1221, 0.8778, 0.3951], ["Si", 0.3741, 0.6204, 0.3892], ["Si", 0.622, 0.3815, 0.4004], ["Si", 0.8731, 0.1253, 0.4036], ["Si", 0.6268, 0.8745, 0.3965], ["Si", 0.866, 0.6241, 0.3946], ["Si", 0.001, 0.2462, 0.3561], ["Si", 0.2502, 0.0048, 0.3529], ["Si", 0.9983, 0.7484, 0.352], ["Si", 0.2415, 0.4912, 0.3522], ["Si", 0.5033, 0.2511, 0.3542], ["Si", 0.7523, 0.0044, 0.3541], ["Si", 0.5046, 0.7502, 0.3508], ["Si", 0.7425, 0.4989, 0.3519], ["Si", 0.125, 0.125, 0.308], ["Si", 0.375, 0.375, 0.308], ["Si", 0.125, 0.625, 0.308], ["Si", 0.375, 0.875, 0.308], ["Si", 0.625, 0.125, 0.308], ["Si", 0.875, 0.375, 0.308], ["Si", 0.625, 0.625, 0.308], ["Si", 0.875, 0.875, 0.308], ["Si", 0.0, 0.0, 0.264], ["Si", 0.25, 0.25, 0.264], ["Si", 0.0, 0.5, 0.264], ["Si", 0.25, 0.75, 0.264], ["Si", 0.5, 0.0, 0.264], ["Si", 0.75, 0.25, 0.264], ["Si", 0.5, 0.5, 0.264], ["Si", 0.75, 0.75, 0.264], ["Si", 0.125, 0.375, 0.22], ["Si", 0.375, 0.125, 0.22], ["Si", 0.125, 0.875, 0.22], ["Si", 0.375, 0.625, 0.22], ["Si", 0.625, 0.375, 0.22], ["Si", 0.875, 0.125, 0.22], ["Si", 0.625, 0.875, 0.22], ["Si", 0.875, 0.625, 0.22], ["Si", 0.0, 0.25, 0.176], ["Si", 0.25, 0.0, 0.176], ["Si", 0.0, 0.75, 0.176], ["Si", 0.25, 0.5, 0.176], ["Si", 0.5, 0.25, 0.176], ["Si", 0.75, 0.0, 0.176], ["Si", 0.5, 0.75, 0.176], ["Si", 0.75, 0.5, 0.176], ["Si", 0.125, 0.125, 0.132], ["Si", 0.375, 0.375, 0.132], ["Si", 0.125, 0.625, 0.132], ["Si", 0.375, 0.875, 0.132], ["Si", 0.625, 0.125, 0.132], ["Si", 0.875, 0.375, 0.132], ["Si", 0.625, 0.625, 0.132], ["Si", 0.875, 0.875, 0.132], ["Si", 0.9996, 0.9991, 0.0853], ["Si", 0.2449, 0.252, 0.0918], ["Si", 0.9958, 0.5055, 0.0869], ["Si", 0.2463, 0.7517, 0.0846], ["Si", 0.5023, 0.9986, 0.088], ["Si", 0.7514, 0.2487, 0.0851], ["Si", 0.5016, 0.5021, 0.0878], ["Si", 0.7514, 0.7493, 0.0881], ["Si", 0.1196, 0.371, 0.0471], ["Si", 0.3698, 0.1287, 0.0499], ["Si", 0.1193, 0.8743, 0.0376], ["Si", 0.3728, 0.6199, 0.0419], ["Si", 0.6327, 0.3863, 0.0419], ["Si", 0.8718, 0.1183, 0.0392], ["Si", 0.6304, 0.8749, 0.0441], ["Si", 0.8766, 0.6349, 0.041], ["Si", 0.0148, 0.2362, 0.9982], ["Si", 0.2273, 0.0367, 0.001], ["Si", 0.9811, 0.7627, 0.9878], ["Si", 0.2926, 0.4377, 0.0086], ["Si", 0.4618, 0.2904, 0.0115], ["Si", 0.7683, 0.9667, 0.9925], ["Si", 0.5181, 0.7346, 0.0021], ["Si", 0.7346, 0.5374, 0.9934], ["O", 0.0192, 0.665, 0.628], ["O", 0.08, 0.0425, 0.6686], ["Lu", 0.0519, 0.2865, 0.7593], ["N", 0.3805, 0.3928, 0.4685], ["Be", 0.0784, 0.6584, 0.494], ["Be", 0.1742, 0.0318, 0.7789], ["Be", 0.4069, 0.3855, 0.7005], ["Lu", 0.9435, 0.0111, 0.7155], ["O", 0.1935, 0.7984, 0.6056], ["O", 0.9473, 0.3139, 0.9579], ["O", 0.6799, 0.2281, 0.4892], ["Lu", 0.6647, 0.5714, 0.8826], ["N", 0.2019, 0.5377, 0.5989], ["O", 0.5346, 0.3991, 0.8919], ["O", 0.3007, 0.6226, 0.9253], ["Be", 0.502, 0.0724, 0.8494], ["N", 0.1336, 0.149, 0.9813], ["Be", 0.6391, 0.9749, 0.7052], ["O", 0.89, 0.8675, 0.4582], ["Lu", 0.7411, 0.1838, 0.5554], ["Lu", 0.0028, 0.108, 0.8481], ["Be", 0.1344, 0.8959, 0.8629], ["O", 0.5409, 0.2126, 0.5623], ["O", 0.7822, 0.9921, 0.5629], ["Be", 0.7456, 0.4474, 0.6057], ["O", 0.7969, 0.6795, 0.6624], ["N", 0.6857, 0.0173, 0.9488], ["O", 0.0357, 0.0856, 0.7721], ["Lu", 0.3121, 0.6334, 0.8467], ["O", 0.5494, 0.8528, 0.572], ["O", 0.5115, 0.9838, 0.4885], ["O", 0.2789, 0.3661, 0.7257], ["N", 0.1493, 0.2611, 0.6012], ["O", 0.0381, 0.3001, 0.829], ["Lu", 0.5194, 0.3144, 0.6229], ["O", 0.4617, 0.7953, 0.9577], ["Lu", 0.8029, 0.9029, 0.8993], ["Be", 0.4104, 0.7687, 0.7601], ["Lu", 0.8091, 0.7328, 0.7286], ["N", 0.0523, 0.6743, 0.9503], ["N", 0.8713, 0.8645, 0.97], ["O", 0.3196, 0.0205, 0.9592], ["O", 0.9905, 0.9087, 0.8647], ["Lu", 0.1037, 0.197, 0.5366], ["Be", 0.3403, 0.4904, 0.6116], ["Lu", 0.1326, 0.6798, 0.7416], ["Be", 0.8857, 0.9904, 0.596], ["N", 0.0524, 0.716, 0.5393], ["O", 0.8381, 0.0985, 0.8846], ["Be", 0.2705, 0.8585, 0.8109], ["N", 0.9527, 0.524, 0.8549], ["Lu", 0.8462, 0.4818, 0.7916], ["Lu", 0.4962, 0.9855, 0.9279], ["Be", 0.1795, 0.3005, 0.8482], ["O", 0.8072, 0.7074, 0.5822], ["Lu", 0.5574, 0.537, 0.7649], ["N", 0.2014, 0.4433, 0.8722], ["Be", 0.7469, 0.1325, 0.9206], ["N", 0.3173, 0.7707, 0.7196], ["N", 0.7888, 0.496, 0.9442], ["O", 0.3626, 0.9538, 0.6609], ["Be", 0.4757, 0.0492, 0.6708], ["Be", 0.1672, 0.4128, 0.6972], ["Be", 0.8077, 0.348, 0.9464], ["O", 0.666, 0.4906, 0.8188], ["Be", 0.7436, 0.0682, 0.6452], ["O", 0.1702, 0.1765, 0.8787], ["N", 0.4946, 0.6813, 0.8782], ["O", 0.6183, 0.6329, 0.9837], ["O", 0.8498, 0.9604, 0.6448], ["Be", 0.1778, 0.7076, 0.9253], ["O", 0.7185, 0.7492, 0.49], ["Lu", 0.2443, 0.1166, 0.6374], ["Lu", 0.4142, 0.1048, 0.53], ["Be", 0.2762, 0.0949, 0.8564], ["O", 0.059, 0.3221, 0.6908], ["O", 0.7182, 0.4042, 0.5583], ["O", 0.1281, 0.4751, 0.7818], ["O", 0.5086, 0.5793, 0.4858], ["N", 0.4268, 0.4494, 0.5714], ["Lu", 0.8758, 0.8203, 0.5336], ["Lu", 0.2951, 0.5465, 0.5284], ["O", 0.9871, 0.565, 0.4792], ["O", 0.276, 0.2783, 0.8044], ["O", 0.9236, 0.2522, 0.5556], ["N", 0.7706, 0.2106, 0.6413], ["Lu", 0.552, 0.3965, 0.5219], ["Lu", 0.5204, 0.7801, 0.5105], ["Lu", 0.1732, 0.8742, 0.541], ["Lu", 0.6783, 0.809, 0.6216], ["Be", 0.7238, 0.5632, 0.6778], ["O", 0.545, 0.7342, 0.741], ["Lu", 0.9706, 0.715, 0.8403], ["O", 0.7067, 0.2628, 0.9326], ["O", 0.0599, 0.0076, 0.4928], ["O", 0.3823, 0.4962, 0.8], ["Be", 0.572, 0.3079, 0.9265], ["O", 0.5187, 0.0193, 0.7249], ["O", 0.9952, 0.8252, 0.7126], ["Lu", 0.5758, 0.9415, 0.7873], ["O", 0.1237, 0.4023, 0.5314], ["O", 0.7453, 0.9316, 0.7357], ["Lu", 0.4051, 0.1811, 0.7423], ["N", 0.5742, 0.9425, 0.8611], ["O", 0.2847, 0.0279, 0.5708], ["O", 0.8607, 0.3114, 0.7552], ["N", 0.2079, 0.9873, 0.8282], ["N", 0.5255, 0.3555, 0.7339], ["Be", 0.4242, 0.6961, 0.922], ["O", 0.1742, 0.7443, 0.8054], ["O", 0.5173, 0.132, 0.8034], ["Lu", 0.2825, 0.2137, 0.9335], ["N", 0.4077, 0.1397, 0.8804], ["O", 0.9301, 0.665, 0.7755], ["O", 0.2636, 0.0271, 0.74], ["Be", 0.4548, 0.7347, 0.6969], ["Lu", 0.712, 0.3399, 0.7067], ["Be", 0.2622, 0.4874, 0.9162], ["O", 0.1461, 0.549, 0.6895], ["O", 0.1959, 0.7887, 0.8858], ["O", 0.2042, 0.6754, 0.471], ["O", 0.2676, 0.1905, 0.4932], ["Be", 0.1149, 0.6733, 0.5864], ["O", 0.7863, 0.7324, 0.8661], ["Lu", 0.9645, 0.2914, 0.6312], ["O", 0.408, 0.4656, 0.6569], ["N", 0.6526, 0.4672, 0.6462], ["O", 0.3706, 0.8483, 0.4515], ["Be", 0.8806, 0.6295, 0.6192], ["Be", 0.3106, 0.9185, 0.7089], ["Be", 0.1622, 0.3972, 0.5811], ["N", 0.5143, 0.7035, 0.6503], ["O", 0.4754, 0.2512, 0.9597], ["O", 0.2524, 0.4086, 0.9573], ["Be", 0.5269, 0.5557, 0.6478], ["N", 0.4146, 0.8181, 0.808], ["N", 0.4168, 0.1924, 0.6666], ["Lu", 0.4571, 0.3192, 0.8357], ["Lu", 0.9163, 0.4459, 0.5334], ["Be", 0.5009, 0.8094, 0.8527], ["O", 0.8889, 0.474, 0.6093], ["Lu", 0.3885, 0.8114, 0.6101], ["Be", 0.2692, 0.416, 0.7784], ["N", 0.8687, 0.373, 0.4655], ["O", 0.6217, 0.9946, 0.6558], ["Lu", 0.0431, 0.8598, 0.6425], ["N", 0.7381, 0.5359, 0.7291], ["Lu", 0.9916, 0.4991, 0.9222], ["Be", 0.0764, 0.4546, 0.8353], ["O", 0.0087, 0.9467, 0.5792], ["O", 0.3446, 0.7427, 0.5409], ["Be", 0.1235, 0.5735, 0.6426]]}, "structure_after_r2scan": {"lattice_angstrom": [[10.88, 0.0, 0.0], [0.0, 10.88, 0.0], [0.0, 0.0, 30.909]], "sites_fractional": [["Si", 0.9991, 0.9766, 0.4448], ["Si", 0.2935, 0.2789, 0.4479], ["Si", 0.9633, 0.4766, 0.4372], ["Si", 0.267, 0.7503, 0.43], ["Si", 0.471, 0.9643, 0.4376], ["Si", 0.7643, 0.2741, 0.4466], ["Si", 0.476, 0.4999, 0.4404], ["Si", 0.7763, 0.7743, 0.441], ["Si", 0.1293, 0.3714, 0.4028], ["Si", 0.3773, 0.1294, 0.3987], ["Si", 0.1254, 0.8754, 0.3942], ["Si", 0.3792, 0.6195, 0.3882], ["Si", 0.6256, 0.3811, 0.3994], ["Si", 0.8772, 0.1251, 0.4034], ["Si", 0.6295, 0.8757, 0.3964], ["Si", 0.868, 0.6251, 0.394], ["Si", 0.0026, 0.248, 0.3559], ["Si", 0.2518, 0.0047, 0.3526], ["Si", 0.999, 0.7487, 0.3515], ["Si", 0.2433, 0.4921, 0.3519], ["Si", 0.5045, 0.2518, 0.3537], ["Si", 0.7549, 0.0057, 0.354], ["Si", 0.5067, 0.7519, 0.3505], ["Si", 0.7445, 0.4996, 0.3515], ["Si", 0.125, 0.125, 0.308], ["Si", 0.375, 0.375, 0.308], ["Si", 0.125, 0.625, 0.308], ["Si", 0.375, 0.875, 0.308], ["Si", 0.625, 0.125, 0.308], ["Si", 0.875, 0.375, 0.308], ["Si", 0.625, 0.625, 0.308], ["Si", 0.875, 0.875, 0.308], ["Si", 0.0, 0.0, 0.264], ["Si", 0.25, 0.25, 0.264], ["Si", 0.0, 0.5, 0.264], ["Si", 0.25, 0.75, 0.264], ["Si", 0.5, 0.0, 0.264], ["Si", 0.75, 0.25, 0.264], ["Si", 0.5, 0.5, 0.264], ["Si", 0.75, 0.75, 0.264], ["Si", 0.125, 0.375, 0.22], ["Si", 0.375, 0.125, 0.22], ["Si", 0.125, 0.875, 0.22], ["Si", 0.375, 0.625, 0.22], ["Si", 0.625, 0.375, 0.22], ["Si", 0.875, 0.125, 0.22], ["Si", 0.625, 0.875, 0.22], ["Si", 0.875, 0.625, 0.22], ["Si", 0.0, 0.25, 0.176], ["Si", 0.25, 0.0, 0.176], ["Si", 0.0, 0.75, 0.176], ["Si", 0.25, 0.5, 0.176], ["Si", 0.5, 0.25, 0.176], ["Si", 0.75, 0.0, 0.176], ["Si", 0.5, 0.75, 0.176], ["Si", 0.75, 0.5, 0.176], ["Si", 0.125, 0.125, 0.132], ["Si", 0.375, 0.375, 0.132], ["Si", 0.125, 0.625, 0.132], ["Si", 0.375, 0.875, 0.132], ["Si", 0.625, 0.125, 0.132], ["Si", 0.875, 0.375, 0.132], ["Si", 0.625, 0.625, 0.132], ["Si", 0.875, 0.875, 0.132], ["Si", 0.9987, 0.9996, 0.0856], ["Si", 0.2452, 0.2505, 0.0916], ["Si", 0.9949, 0.5061, 0.0875], ["Si", 0.2467, 0.7515, 0.0851], ["Si", 0.5017, 0.9993, 0.088], ["Si", 0.7507, 0.2487, 0.0851], ["Si", 0.5012, 0.5024, 0.0878], ["Si", 0.75, 0.7514, 0.088], ["Si", 0.1162, 0.3696, 0.0484], ["Si", 0.3712, 0.1288, 0.0491], ["Si", 0.121, 0.876, 0.039], ["Si", 0.3695, 0.6185, 0.042], ["Si", 0.6311, 0.386, 0.0419], ["Si", 0.8693, 0.1161, 0.0393], ["Si", 0.6269, 0.8751, 0.0434], ["Si", 0.8767, 0.6361, 0.0419], ["Si", 0.016, 0.2328, 0.9993], ["Si", 0.2297, 0.037, 0.0004], ["Si", 0.9839, 0.7656, 0.9889], ["Si", 0.2855, 0.438, 0.0092], ["Si", 0.4576, 0.2941, 0.0104], ["Si", 0.767, 0.9636, 0.9919], ["Si", 0.5151, 0.7313, 0.0018], ["Si", 0.7339, 0.5373, 0.9945], ["O", 0.0317, 0.6652, 0.6276], ["O", 0.0791, 0.0475, 0.6678], ["Lu", 0.0748, 0.2757, 0.7585], ["N", 0.3879, 0.3924, 0.4662], ["Be", 0.0869, 0.6562, 0.4935], ["Be", 0.1865, 0.0235, 0.7781], ["Be", 0.4207, 0.3808, 0.6996], ["Lu", 0.9501, 0.0072, 0.717], ["O", 0.2029, 0.8024, 0.6052], ["O", 0.9493, 0.3122, 0.9599], ["O", 0.6846, 0.2292, 0.4886], ["Lu", 0.6744, 0.5671, 0.8832], ["N", 0.2157, 0.5402, 0.5991], ["O", 0.5531, 0.3954, 0.891], ["O", 0.3, 0.6126, 0.9203], ["Be", 0.5125, 0.066, 0.8489], ["N", 0.1353, 0.1486, 0.9814], ["Be", 0.6455, 0.969, 0.7049], ["O", 0.8939, 0.8668, 0.4565], ["Lu", 0.7512, 0.1817, 0.556], ["Lu", 0.9987, 0.1059, 0.8466], ["Be", 0.1368, 0.895, 0.8612], ["O", 0.5495, 0.2141, 0.5609], ["O", 0.79, 0.9884, 0.5604], ["Be", 0.7601, 0.4445, 0.6053], ["O", 0.8111, 0.6742, 0.6628], ["N", 0.6854, 0.0135, 0.9483], ["O", 0.0465, 0.0775, 0.7725], ["Lu", 0.3258, 0.6226, 0.8439], ["O", 0.5588, 0.8425, 0.5731], ["O", 0.5127, 0.9816, 0.4888], ["O", 0.2916, 0.365, 0.724], ["N", 0.1584, 0.2649, 0.603], ["O", 0.0516, 0.2964, 0.8289], ["Lu", 0.5352, 0.307, 0.6237], ["O", 0.456, 0.7867, 0.9568], ["Lu", 0.8006, 0.9008, 0.8964], ["Be", 0.4227, 0.7565, 0.7601], ["Lu", 0.8222, 0.7252, 0.7297], ["N", 0.0616, 0.6747, 0.9547], ["N", 0.8729, 0.8634, 0.9705], ["O", 0.3218, 0.0186, 0.959], ["O", 0.9917, 0.9106, 0.8616], ["Lu", 0.1188, 0.1919, 0.5392], ["Be", 0.3539, 0.4868, 0.6116], ["Lu", 0.143, 0.6789, 0.7407], ["Be", 0.8914, 0.9866, 0.5941], ["N", 0.0656, 0.7133, 0.5388], ["O", 0.8376, 0.0997, 0.8845], ["Be", 0.2829, 0.8461, 0.8105], ["N", 0.9952, 0.5195, 0.8607], ["Lu", 0.8689, 0.4735, 0.791], ["Lu", 0.4972, 0.9771, 0.9271], ["Be", 0.1933, 0.2753, 0.8452], ["O", 0.8197, 0.7036, 0.582], ["Lu", 0.5762, 0.5247, 0.766], ["N", 0.2604, 0.3945, 0.8716], ["Be", 0.7491, 0.1304, 0.9218], ["N", 0.3316, 0.7656, 0.7189], ["N", 0.7913, 0.4946, 0.9458], ["O", 0.3703, 0.949, 0.6587], ["Be", 0.4823, 0.0435, 0.6699], ["Be", 0.1788, 0.4114, 0.6964], ["Be", 0.8106, 0.3461, 0.949], ["O", 0.695, 0.4965, 0.8192], ["Be", 0.7495, 0.062, 0.6435], ["O", 0.172, 0.1547, 0.8767], ["N", 0.5032, 0.6736, 0.8782], ["O", 0.619, 0.6328, 0.9839], ["O", 0.8544, 0.9538, 0.6423], ["Be", 0.1794, 0.7024, 0.9245], ["O", 0.7256, 0.7474, 0.4898], ["Lu", 0.2518, 0.1169, 0.6385], ["Lu", 0.4197, 0.1104, 0.529], ["Be", 0.2834, 0.0751, 0.8569], ["O", 0.0699, 0.3214, 0.691], ["O", 0.7321, 0.4047, 0.5576], ["O", 0.1445, 0.4676, 0.7831], ["O", 0.5188, 0.5794, 0.4843], ["N", 0.4377, 0.4493, 0.5705], ["Lu", 0.8863, 0.8162, 0.5334], ["Lu", 0.3008, 0.5462, 0.5294], ["O", 0.9917, 0.5661, 0.4787], ["O", 0.2783, 0.2591, 0.7982], ["O", 0.9354, 0.2476, 0.5535], ["N", 0.7741, 0.2048, 0.6359], ["Lu", 0.5647, 0.3988, 0.5223], ["Lu", 0.5284, 0.7799, 0.511], ["Lu", 0.1841, 0.8745, 0.5402], ["Lu", 0.6912, 0.8037, 0.6224], ["Be", 0.7409, 0.5561, 0.678], ["O", 0.5563, 0.7191, 0.7414], ["Lu", 0.9911, 0.7085, 0.8431], ["O", 0.7109, 0.2587, 0.9364], ["O", 0.0679, 0.0024, 0.4908], ["O", 0.3958, 0.485, 0.7978], ["Be", 0.5798, 0.3085, 0.9278], ["O", 0.5228, 0.0085, 0.7239], ["O", 0.0062, 0.8224, 0.7124], ["Lu", 0.5817, 0.933, 0.7868], ["O", 0.1342, 0.4023, 0.5323], ["O", 0.7531, 0.926, 0.7347], ["Lu", 0.4172, 0.1769, 0.7434], ["N", 0.5866, 0.9339, 0.8609], ["O", 0.2771, 0.0448, 0.5673], ["O", 0.8779, 0.2987, 0.7552], ["N", 0.2206, 0.9728, 0.8263], ["N", 0.5415, 0.3485, 0.7313], ["Be", 0.4264, 0.6858, 0.9209], ["O", 0.1915, 0.731, 0.8041], ["O", 0.5233, 0.1195, 0.8027], ["Lu", 0.2803, 0.2142, 0.9306], ["N", 0.4122, 0.1266, 0.8804], ["O", 0.9449, 0.6597, 0.7773], ["O", 0.2712, 0.0223, 0.7376], ["Be", 0.4684, 0.7236, 0.6976], ["Lu", 0.728, 0.3336, 0.7068], ["Be", 0.2763, 0.4718, 0.9152], ["O", 0.1556, 0.5468, 0.6892], ["O", 0.1831, 0.7804, 0.8842], ["O", 0.2114, 0.6692, 0.4695], ["O", 0.2724, 0.193, 0.4915], ["Be", 0.1268, 0.6757, 0.5865], ["O", 0.8044, 0.7216, 0.8695], ["Lu", 0.9746, 0.2859, 0.6321], ["O", 0.4232, 0.4603, 0.6562], ["N", 0.6689, 0.4617, 0.6461], ["O", 0.3722, 0.8487, 0.4497], ["Be", 0.8938, 0.6266, 0.6193], ["Be", 0.3246, 0.9135, 0.7082], ["Be", 0.1715, 0.3997, 0.582], ["N", 0.5292, 0.6962, 0.6511], ["O", 0.4711, 0.2626, 0.9581], ["O", 0.2379, 0.4115, 0.9583], ["Be", 0.5434, 0.5489, 0.6485], ["N", 0.4264, 0.8039, 0.8081], ["N", 0.4274, 0.1867, 0.6654], ["Lu", 0.4405, 0.3176, 0.8426], ["Lu", 0.9289, 0.4415, 0.5337], ["Be", 0.5121, 0.8014, 0.8526], ["O", 0.9038, 0.4705, 0.6089], ["Lu", 0.399, 0.7989, 0.6116], ["Be", 0.282, 0.4092, 0.7758], ["N", 0.8723, 0.3747, 0.4635], ["O", 0.629, 0.9891, 0.6556], ["Lu", 0.0499, 0.8615, 0.6417], ["N", 0.7588, 0.5267, 0.7293], ["Lu", 0.9923, 0.5018, 0.9294], ["Be", 0.097, 0.4394, 0.8352], ["O", 0.0153, 0.9445, 0.5776], ["O", 0.352, 0.7442, 0.5398], ["Be", 0.1347, 0.5737, 0.6424]]}, "definitions": "The barrier for holes is the channel's valence edge less the insulator's, and that for electrons is the insulator's conduction edge less the channel's. By our own rule, the glass's valence edge passes over one filled level for every 20 anions, which in oxides usually puts it 0.2 to 0.7 eV under the highest, and with nitrogen can put it further. Its conduction edge passes over up to as many empty levels that are spread over fewer than ten atoms.", "run_times": ["r²SCAN and HSE06 on the channel's crystal in our DFT code (8 atoms): 26 s on 16 vCPUs (Intel Xeon).", "melt, quench and vibrations of the glass with PET-MAD, 6 runs (121 atoms): 2,492 to 4,053 s each on 4 vCPUs (AMD EPYC).", "r²SCAN relaxation of the glass in our DFT code, 6 runs (121 atoms): 238 to 1,007 s each on 16 vCPUs (AMD EPYC, Intel Xeon).", "levels of the glass in our DFT code, once with HSE06 and twice with dielectric-dependent PBE0, 6 runs (121 atoms): 530 to 794 s each on 16 vCPUs (AMD EPYC, Intel Xeon).", "melt and quench of the insulator on the channel with PET-MAD, 10 runs (240 atoms): 681 to 1,576 s each on 16 vCPUs (AMD EPYC, Intel Xeon).", "r²SCAN relaxation of the stack in our DFT code, 10 runs (240 atoms): 135 to 484 s each on 16 vCPUs (AMD EPYC, Intel Xeon)."]}